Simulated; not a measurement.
{"formula": "La2MoN4", "space_group": "P2_1/c", "property": "refractive index and optical absorption", "method": {"name": "r²SCAN by independent particles, moved to HSE06's gap, without excitons, local fields, phonons or spin–orbit coupling", "program": "dft", "known_error": "In our tests on 54 crystals with direct gaps over 1.2 eV, it missed the refractive index measured below the gap by 3% on average, while Abbe numbers were about a quarter too high, and absorption near the edge was often only half the measured."}, "notes": ["r²SCAN misplaces the f levels of La, so the transitions from or to them are unreliable.", "The onsets share the error of HSE06's gap. In our tests on 150 semiconductors to which it gave 1 to 4 eV, HSE06 missed the measured gap by 0.3 eV on average, and was up to about 1 eV too narrow in ionic ones.", "Coordinates of k are in the reciprocal axes of the conventional cell.", "The remaining notes are on the crystal's structure and ground state.", "The gap in r²SCAN is typically 20 to 30% too narrow, by our tests."], "values": {"refractive_index_at_long_wavelengths": 2.72, "electronic_permittivity": 7.39, "refractive_index_at_589_nm": 2.92, "refractive_index_at_589_nm_by_polarisation": {"at 6° from c": 2.82, "nearly perpendicular to the bc plane": 2.94, "along b": 2.99}, "birefringence_at_long_wavelengths": 0.129, "birefringence_at_589_nm": 0.176, "abbe_number": 10, "onset_of_direct_absorption_at_1_per_μm_eV": 2.87, "onset_above_band_gap_eV": 0.09, "onset_of_direct_absorption_at_10_per_μm_eV": 3.37, "direct_absorption_at_589_nm_per_μm": 0, "efficiency_of_an_ideal_solar_cell_0.5_μm_thick_by_direct_absorption_percent": 6.1}, "structure": {"cell": {"a": 5.995, "b": 7.397, "c": 11.405, "beta": 117.04}, "sites": [["La", "4e", 0.0249, 0.0055, 0.3011], ["La", "4e", 0.2977, 0.6591, 0.5682], ["Mo", "4e", 0.3506, 0.218, 0.585], ["N", "4e", 0.1309, 0.1671, 0.1362], ["N", "4e", 0.266, 0.5196, 0.0572], ["N", "4e", 0.2794, 0.1773, 0.9234], ["N", "4e", 0.3108, 0.7473, 0.7971]], "relaxed_in": "r²SCAN", "starting_structure": "a guess, made by putting other elements into another crystal's structure, and relaxing or resizing it with learned potentials"}, "ground_state": {"method": "r²SCAN", "program": "dft", "energy_above_hull_meV_per_atom": 0, "magnetic_order": "none"}, "notes_on_the_results": {"notes": ["Every transition is moved up by 0.60 eV, which makes the least direct gap 2.79 eV, as in HSE06. That is also its band gap.", "The transition across r²SCAN's least direct gap, at the zone-boundary point k = (0.5, 0, 0), is weak: its Kane energy 2|p|²/m is 0.41 eV, as a mean over polarisations. The first transition at that point whose mean Kane energy is 1 eV or more lies 0.87 eV higher.", "Some polarisation reaches 1 per μm at 2.80 eV, and at 3.15 eV all of them do, a spread of 0.35 eV. The first polarisation lies along b and the last at 27° from c, 90° apart.", "Up to 10 eV, the mean ε₂, smoothed, has peaks of 11 at 4.5 eV and 7.9 at 6.8 eV.", "Sunlight (AM1.5G) offers 3.2 mA/cm² above the band gap of 2.79 eV, of which a film 500 nm thick on a mirror, with no reflection at its front, absorbs 2.7. With only the radiative loss of a perfect absorber with that gap, a film's efficiency would be 6.1%."]}, "run_times": {"this_property": ["HSE06 single point with band energies (28 atoms, 24 k-points, bands at 4 k-points): 54 s on 16 vCPUs (AMD EPYC).", "r²SCAN single point with independent-particle optics (28 atoms, 40 k-points, 208 empty bands): 32 min on 4 vCPUs (AMD EPYC).", "r²SCAN single point with independent-particle optics (28 atoms, 40 k-points, 1 k-point for the optics, 158 empty bands): 25 s on 16 vCPUs (AMD EPYC).", "Together these used 2.5 vCPU-hours."]}}